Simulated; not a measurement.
{"formula": "Mn2TiF8", "space_group": "C2/m", "property": "magnetic ordering temperature, exchange couplings and magnons", "method": {"name": "r²SCAN+U (U = 1.7 eV on Mn and 1.4 eV on Ti) fit to collinear orders' energies, with a classical Monte Carlo", "program": "The DFT code and UppASD 6.0.2", "known_error": "On oxides and fluorides with a U it was mostly too low, and came within a quarter of the measured ordering temperature for 7 of 9 in our first test but only 1 of 11 in a second, where it gave 0.1 to 2 times the measured one, and it was far too high for a ferromagnetic iodide."}, "notes": ["The couplings are from the energies of collinear orders, with the relaxed crystal held. 19 runs were made, in cells of up to 22 atoms. The k-meshes have 32 to 80 points.", "The Curie–Weiss temperature is much rougher than an ordering temperature, and can have the wrong sign where couplings compete.", "A coupling's neighbours are the number of such pairs that an atom of its first site has, on average.", "With the same couplings, quantum spins S would have mean-field and Curie–Weiss temperatures (S + 1)/S times as large as these classical ones.", "With a U the couplings and magnons may still be too strong. Classical spins order too low, which can hide that in the temperature.", "The remaining notes are on the crystal's structure and ground state.", "In our tests on five chlorides and bromides, the gap in r²SCAN with a U was up to 1.5 eV too narrow. We have tested no fluoride, whose gap may be several eV too narrow.", "r²SCAN+U can choose the wrong magnetic order, or give one to a crystal that really has none."], "caution": "Some of these results are doubtful; see the notes after them.", "values": {"neel_temperature_K": null, "mean_field_temperature_K": 19, "curie_weiss_temperature_K": -7.8, "model_keeps_the_order": true, "magnon_bandwidth_meV": 2.5, "fastest_magnon_speed_km_per_s": 0.76, "mean_spins_with_what_they_induce_μB": {"Mn": 5.0}, "chief_couplings": [{"pair": "Mn–Mn", "distance_Å": 3.31, "neighbours": 1, "spins": "parallel", "J_meV": 1.4}, {"pair": "Mn–Mn", "distance_Å": 3.4, "neighbours": 1, "spins": "opposed", "J_meV": 0.8}, {"pair": "Mn–Mn", "distance_Å": 4.39, "neighbours": 2, "spins": "opposed", "J_meV": -2.11}]}, "structure": {"cell": {"a": 9.044, "b": 6.912, "c": 4.392, "beta": 104.69}, "sites": [["Mn", "4i", 0.3549, 0, 0.666], ["Ti", "2a", 0, 0, 0], ["F", "4i", 0.137, 0, 0.751], ["F", "4i", 0.4063, 0, 0.214], ["F", "8j", 0.1225, 0.1927, 0.247]], "relaxed_in": "r²SCAN+U (U = 1.7 eV on Mn and 1.4 eV on Ti)", "starting_structure": "a calculated one from the Alexandria database"}, "ground_state": {"method": "r²SCAN+U", "program": "dft", "energy_above_hull_meV_per_atom": 42, "magnetic_order": "antiferromagnetic"}, "notes_on_the_results": {"notes": ["They are fitted to E = −Σ J e·e over pairs of unit vectors, so a positive J favours parallel spins. There are 7 couplings, out to 6.2 Å, which take in those of longer bonds. Of the couplings, 4 are too small to tell from none, and taken as none. The fit misses the energies by 0.22 meV per spin, where those energies span 6.0 meV per spin. So large a misfit could hide weak couplings that matter, so the results are rough.", "All of one atom's couplings add up to: Mn +4.82 meV. In such a sum each counts as positive where it favours this order. In the model, parallel spins lie 3.4 meV per spin above this order, with the structure held.", "In the model this order is stable against every small turn, so no spiral, canting or other order lies lower.", "In a classical Monte Carlo (UppASD) it orders at 0.78 K, against 19 K in mean field. Its couplings of over a twentieth of the strongest join the spins only into chains. The Monte Carlo's figure then rests on what little holds the order together, and on the shape of the sample that was simulated, so it isn't given as a value. Whether and where the real crystal orders would also depend on quantum fluctuations and on the anisotropy, which is left out.", "The magnons are from linear spin-wave theory without anisotropy. The long waves' speed in the slowest direction couldn't be settled."]}, "run_times": {"this_property": ["r²SCAN+U single point, 9 runs (spin-polarised): from 11 s (11 atoms, 80 k-points) to 33 s (22 atoms, 45 k-points) on 4 vCPUs (AMD EPYC), summing to 3.0 min.", "r²SCAN+U single point, 10 runs (22 atoms, spin-polarised): from 9 s to 14 s (both of those: 48 k-points) on 16 vCPUs, summing to 1.7 min.", "UppASD, classical Heisenberg Monte Carlo temperature scan with the model's ground state and spin waves (4 spins and 8 couplings per cell, supercells of some thousands of spins): 16 s on 16 vCPUs (Intel Xeon).", "Together these used 43 vCPU-minutes."]}}